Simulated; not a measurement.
{"formula": "KNaO", "space_group": "P4/nmm", "property": "band gap under pressure", "method": {"name": "r²SCAN, from cells of slightly less and more volume with the shape and atoms relaxed, at 0 K", "program": "dft", "known_error": "In our tests of r²SCAN on nine mostly stiff crystals without moments, the gap's dE/d ln V was on average 1.0 eV from the measured one and its dE/dP 7 meV per GPa, though a soft crystal's error per GPa can be many times that."}, "notes": ["The remaining notes are on the crystal's structure and ground state.", "The gap in r²SCAN is typically 20 to 30% too narrow, by our tests."], "values": {"gap_slope_with_pressure_meV_per_GPa": 138, "gap_slope_with_log_volume_eV": -5.85, "least_direct_gap_slope_with_log_volume_eV": -6.16, "hydrostatic_bulk_modulus_GPa": 42.4}, "structure": {"origin_choice": 2, "cell": {"a": 3.966, "c": 6.175}, "sites": [["K", "2c", 0.25, 0.25, 0.365], ["Na", "2a", 0.75, 0.25, 0], ["O", "2c", 0.25, 0.25, 0.7937]], "relaxed_in": "r²SCAN", "starting_structure": "a calculated one from the Materials Project"}, "ground_state": {"method": "r²SCAN", "program": "dft", "energy_above_hull_meV_per_atom": 2, "band_gap_eV": 3.03, "magnetic_order": "none"}, "notes_on_the_results": {"notes": ["With 2% less and more volume (steps of 0.02 in ln V), and the shape and atoms relaxed, the pressure changes by +0.89 and −0.81 GPa, which is a bulk modulus of 42.4 GPa. Each 1% of volume changes a by 0.39% and c by 0.23%.", "The r²SCAN gap changes by +119 meV when squeezed and by −115 meV when stretched, so dE/d ln V is −5.85 eV and dE/dP is 138.0 meV per GPa.", "The least direct gap changes by +125 meV when squeezed and by −122 meV when stretched, so its dE/d ln V is −6.16 eV and its dE/dP is 145.5 meV per GPa."]}, "run_times": {"this_property": ["r²SCAN relaxation in a fixed cell, 5 runs (6 atoms, 384 k-points): from 9 s (1 step) to 16 s (4 steps) on 4 vCPUs (AMD EPYC), summing to 65 s.", "r²SCAN single point with band energies, 3 runs (6 atoms, 96 k-points, bands at 44 k-points): 6 to 7 s each on 4 vCPUs (AMD EPYC), summing to 20 s.", "Together these used 5.7 vCPU-minutes."]}}